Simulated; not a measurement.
{"formula": "Ba2Al3O6F", "space_group": "P-1", "property": "relaxed structure and formation energy", "method": {"name": "r²SCAN", "program": "dft", "known_error": "On oxides and halides in our tests, it missed measured formation enthalpies by 0.07 eV per atom and volumes by 1% on average. Its competing phases and elements may have used any of our builds. Put on one zero, their energies agreed within 0.13 meV per atom in nine of ten, but about one magnetic run in fifty ended in another state."}, "notes": ["A learned potential took the relaxation's first steps, and DFT finished it. No distortion of lower symmetry was looked for, except any that an order of spins or orbitals brings, so the crystal may be unstable against one.", "The hull is built from a list of measured and predicted phases of these elements, in the same method. Most of those were relaxed by a learned potential and then loosely by DFT, which in a few left the potential's cell as it was.", "A label such as Ba1 counts that element's sites, in the structure's order.", "The formation energy is relative to bcc Ba, fcc Al, O₂ molecules and F₂ molecules.", "Our list of phases has no other structure of this formula, so none was compared.", "The gap in r²SCAN is typically 20 to 30% too narrow, by our tests."], "structure": {"cell": {"a": 7.512, "b": 10.818, "c": 10.923, "alpha": 114.02, "beta": 103.08, "gamma": 103.92}, "sites": [["Ba", "2i", 0.1742, 0.4138, 0.368], ["Ba", "2i", 0.1847, 0.347, 0.9568], ["Ba", "2i", 0.232, 0.9895, 0.9988], ["Ba", "2i", 0.246, 0.0494, 0.4159], ["Al", "2i", 0.0403, 0.7541, 0.4609], ["Al", "2i", 0.2814, 0.7064, 0.2434], ["Al", "2i", 0.3366, 0.7213, 0.692], ["Al", "2i", 0.3511, 0.687, 0.9659], ["Al", "2i", 0.3884, 0.0319, 0.7272], ["Al", "2i", 0.4209, 0.4597, 0.7095], ["O", "2i", 0.0877, 0.7318, 0.3046], ["O", "2i", 0.1312, 0.6568, 0.5365], ["O", "2i", 0.1471, 0.9411, 0.5954], ["O", "2i", 0.1967, 0.6527, 0.0574], ["O", "2i", 0.215, 0.3042, 0.5733], ["O", "2i", 0.2511, 0.7314, 0.8334], ["O", "2i", 0.3588, 0.5746, 0.2678], ["O", "2i", 0.4044, 0.532, 0.8802], ["O", "2i", 0.4258, 0.1614, 0.9047], ["O", "2i", 0.448, 0.5915, 0.6506], ["O", "2i", 0.4695, 0.8795, 0.3407], ["O", "2i", 0.4838, 0.9004, 0.7413], ["F", "2i", 0.0303, 0.9502, 0.1569], ["F", "2i", 0.1307, 0.2148, 0.1221]], "relaxed_in": "r²SCAN", "before_relaxation": {"source": "a guess, made by putting other elements into another crystal's structure, and relaxing or resizing it with learned potentials", "space_group": "P-1", "cell": {"a": 7.523, "b": 10.854, "c": 10.941, "alpha": 114.04, "beta": 103.13, "gamma": 103.85}, "sites": [["Ba", "2i", 0.1766, 0.4159, 0.3688], ["Ba", "2i", 0.1823, 0.3487, 0.9555], ["Ba", "2i", 0.2301, 0.9901, 0.9981], ["Ba", "2i", 0.2446, 0.0499, 0.4176], ["Al", "2i", 0.0407, 0.7526, 0.4618], ["Al", "2i", 0.2838, 0.7086, 0.2457], ["Al", "2i", 0.3367, 0.721, 0.6939], ["Al", "2i", 0.3538, 0.6888, 0.9688], ["Al", "2i", 0.3886, 0.0295, 0.7262], ["Al", "2i", 0.4207, 0.4601, 0.7112], ["O", "2i", 0.0888, 0.7302, 0.3061], ["O", "2i", 0.1301, 0.6559, 0.5388], ["O", "2i", 0.1466, 0.9394, 0.5958], ["O", "2i", 0.1988, 0.6538, 0.0594], ["O", "2i", 0.2148, 0.3054, 0.5753], ["O", "2i", 0.2534, 0.7327, 0.8361], ["O", "2i", 0.3624, 0.5781, 0.2705], ["O", "2i", 0.4075, 0.5342, 0.8829], ["O", "2i", 0.4248, 0.1597, 0.9023], ["O", "2i", 0.4485, 0.5919, 0.6528], ["O", "2i", 0.4692, 0.8824, 0.3421], ["O", "2i", 0.4837, 0.8987, 0.741], ["F", "2i", 0.0316, 0.9473, 0.1565], ["F", "2i", 0.1309, 0.2169, 0.1215]]}}, "values": {"formation_energy_eV_per_atom": -3.431, "energy_above_hull_meV_per_atom": 2, "cohesive_energy_eV_per_atom": 6.16, "band_gap_eV": 5.01, "gap_is_direct": false, "least_direct_gap_eV": 5.1, "density_g_per_cm3": 4.27, "volume_Å3_per_atom": 15.26, "magnetic_order": "none", "dimensions_of_bonding": 3, "is_polar": false, "nearest_neighbours_Å": {"Al–O": 1.75, "Ba–F": 2.53, "Ba–O": 2.67}, "neighbours": {"Ba1 and Ba4": "1 F at 2.53 to 2.55 Å and 7 O at 2.67 to 3.03 Å", "Ba2": "7 O at 2.76 to 3.00 Å and 2 F at 2.76 and 2.80 Å", "Ba3": "4 F at 2.63 to 2.68 Å and 3 O (2 at 2.70 and 1 at 2.75 Å) [1 more O at 3.55 Å]", "Al1, Al2, Al3, Al4, Al5 and Al6": "4 O at 1.75 to 1.79 Å [AlO₄ tetrahedron, angles 104 to 119°]", "O1, O2, O3, O4, O5, O6, O7, O8, O9, O10, O11 and O12": "2 Al at 1.75 to 1.79 Å (123 to 136° apart) and 2 Ba at 2.67 to 3.03 Å", "F1 and F2": "4 Ba at 2.53 to 2.80 Å"}, "shortest_distances_of_other_pairs_Å": {"Al–Al": 3.11, "Ba–Al": 3.4, "Ba–Ba": 3.55}, "lowest_mixture_of_other_formulas": [{"formula": "BaAl2O4", "space_group": "P6_3", "share_of_atoms": 0.875, "formation_energy_eV_per_atom": -3.326, "structure_is_from": "the Materials Project"}, {"formula": "BaF2", "space_group": "Fm-3m", "share_of_atoms": 0.125, "formation_energy_eV_per_atom": -4.183, "structure_is_from": "the Materials Project"}], "energy_above_that_mixture_meV_per_atom": 2}, "notes_on_the_results": {"notes": ["Through their 7 O and 1 F, Ba1 and Ba4 each share edges with 4 Ba and 5 Al, and corners with 2 Ba and 4 Al. Through its 7 O and 2 F, Ba2 shares a face with 1 Ba, edges with 5 Ba and 5 Al, and corners with 4 Al. Through its 3 O and 4 F, Ba3 shares faces with 2 Ba, edges with 3 Ba, and corners with 2 Ba and 6 Al. Through their 4 O, Al1, Al2 and Al6 each share edges with 3 Ba, and corners with 2 Ba and 4 Al (Al–O–Al 123 to 136°). Through their 4 O, Al3 to Al5 each share edges with 2 Ba, and corners with 4 Ba and 4 Al (Al–O–Al 123 to 129°).", "The relaxed crystal is itself among the listed phases, one built by analogy with a form of Ca₂Al₃O₆F.", "No moments survive from a start with parallel spins.", "The band gap is indirect, from a point near k = (0.3, 0.19, 0.24) to Γ. The least direct gap lies at Γ. Here k is in the reciprocal axes of the conventional cell."]}, "run_times": {"relaxation_and_ground_state": ["The learned potential PET-MAD, first guess at the structure, which DFT may not use (48 atoms): 26 s on 4 vCPUs (AMD EPYC).", "r²SCAN single point, 2 runs (48 atoms): 20 s (18 k-points, spin-polarised) and 27 s (80 k-points) on 16 vCPUs (AMD EPYC).", "r²SCAN relaxation (48 atoms, 18 k-points, 4 steps): 21 s on 16 vCPUs (AMD EPYC).", "r²SCAN single point with band energies, 2 runs (48 atoms, 18 k-points): 21 s (bands at 22 k-points) and 50 s (bands at 77 k-points) on 16 vCPUs (AMD EPYC).", "Together these used 39 vCPU-minutes."]}}